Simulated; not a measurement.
{"formula": "Rb2KRhCl6", "space_group": "P-3m1", "property": "band gap", "method": {"name": "HSE06, without phonons or spin–orbit coupling, but for the values that name the coupling", "program": "dft", "known_error": "In our tests on 13 compounds of Ru, Rh or Os without moments, to which it gave under 2.3 eV, HSE06's gap was always wider than the measured one, by 0.35 eV on average."}, "notes": ["If this gap lies between the filled and the empty d levels of Rh, excitations within that shell can absorb light far below it."], "values": {"band_gap_eV": 3.51, "gap_type": "direct", "valence_top_at": "L", "conduction_bottom_at": "L", "least_direct_gap_eV": 3.51, "band_gap_with_spin_orbit_eV": 3.44}, "structure": {"cell": {"a": 6.979, "c": 7.449}, "sites": [["Rb", "2d", "1/3", "2/3", 0.3462], ["K", "1a", 0, 0, 0], ["Rh", "1b", 0, 0, 0.5], ["Cl", "6i", 0.1594, 0.8406, 0.684]], "relaxed_in": "r²SCAN+rVV10", "starting_structure": "a calculated one, made by putting other elements into a structure from the Materials Project or the Crystallography Open Database and relaxing it with the learned potential PET-OMat"}, "ground_state": {"method": "r²SCAN+rVV10", "program": "dft", "energy_above_hull_meV_per_atom": 28, "band_gap_eV": 2.13, "magnetic_order": "none"}, "notes_on_the_results": {"notes": ["The gap with spin–orbit coupling is HSE06's, less the 0.07 eV that the coupling takes from the gap in r²SCAN on this structure."]}, "run_times": {"this_property": ["HSE06 single point with band energies (10 atoms, 36 k-points, bands at 3 k-points): 26 s on 16 vCPUs (Intel Xeon).", "r²SCAN single point, 2 runs (10 atoms): 7 s (36 k-points) and 15 s (135 k-points) on 4 vCPUs (Intel Xeon).", "r²SCAN single point with band energies, 2 runs (10 atoms, 36 k-points): 15 s (bands at 40 k-points) and 17 s (bands at 18 k-points) on 4 vCPUs (Intel Xeon).", "r²SCAN+SOC single point with band energies (10 atoms, 36 k-points, with a search for the band edges over many further k-points): 12 s on 16 vCPUs (Intel Xeon).", "Together these used 14 vCPU-minutes.", "Of these, the runs added for a study of the band edges with spin–orbit coupling (methods run: r²SCAN, r²SCAN+SOC) used 6.8 vCPU-minutes.", "A calculation may also rest on runs that weren't added for it."]}}